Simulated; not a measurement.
{"formula": "VNi3Pt4", "space_group": "I4/mmm", "property": "relaxed structure and formation energy", "method": {"name": "r²SCAN", "program": "dft", "known_error": "On magnetic metals in our tests, it missed measured formation enthalpies by 0.08 eV per atom and volumes by 2% on average. Its competing phases and elements may have used any of our builds. Put on one zero, their energies agreed within 0.13 meV per atom in nine of ten, but about one magnetic run in fifty ended in another state."}, "notes": ["A learned potential took the relaxation's first steps, and DFT finished it. No distortion of lower symmetry was looked for, except any that an order of spins or orbitals brings, so the crystal may be unstable against one.", "The values with spin–orbit coupling rest on a further run, with no atom moved and the spins started along c. All the others leave it out.", "The hull is built from a list of measured and predicted phases of these elements, in the same method. Most of those were relaxed by a learned potential and then loosely by DFT, which in a few left the potential's cell as it was.", "In our tests the cohesive energies of 22 transition metals missed by 0.4 eV per atom on average, and a compound carries its elements' errors in proportion.", "The states at the Fermi level are averaged over about 0.1 eV.", "A label such as Ni1 counts that element's sites, in the structure's order.", "The formation energy is relative to bcc V, ferromagnetic fcc Ni and fcc Pt.", "Our list of phases has no other structure of this formula, so none was compared.", "r²SCAN can give a metal moments that are too large, or that the real one lacks, and can choose the wrong order."], "caution": "Some of these results are doubtful; see the notes after them.", "values": {"formation_energy_eV_per_atom": -0.302, "energy_above_hull_meV_per_atom": 20, "cohesive_energy_eV_per_atom": 5.47, "band_gap_eV": 0.0, "states_at_fermi_level_per_eV_per_atom": 1.18, "unenhanced_sommerfeld_coefficient_mJ_per_K2_per_mol_of_atoms": 2.77, "density_g_per_cm3": 15.72, "volume_Å3_per_atom": 13.31, "magnetic_order": "ferrimagnetic", "kind_of_order_is_decided_in_this_method": false, "net_moment_μB_per_formula_unit": 2.11, "formation_energy_with_spin_orbit_eV_per_atom": -0.295, "band_gap_with_spin_orbit_eV": 0.0, "states_at_fermi_level_with_spin_orbit_per_eV_per_atom": 1.19, "dimensions_of_bonding": 3, "is_polar": false, "nearest_neighbours_Å": {"Ni–Pt": 2.62, "V–Pt": 2.63}, "neighbours": {"V": "8 Pt at 2.63 Å and 4 Ni at 2.71 Å [cuboctahedron]", "Ni1": "8 Pt at 2.63 Å and 4 V at 2.71 Å [cuboctahedron]", "Ni2": "8 Pt (4 at 2.62 and 4 at 2.68 Å) and 4 Ni at 2.71 Å [cuboctahedron]", "Pt": "6 Ni (2 at 2.62, 2 at 2.63 and 2 at 2.68 Å), 2 V at 2.63 Å and 4 Pt at 2.71 Å [cuboctahedron]"}, "shortest_distances_of_other_pairs_Å": {"V–V": 3.83}, "lowest_mixture_of_other_formulas": [{"formula": "VNi5Pt6", "space_group": "Cmmm", "share_of_atoms": 0.75, "formation_energy_eV_per_atom": -0.263, "structure_is_from": "Alexandria"}, {"formula": "VNiPt2", "space_group": "Pmmn", "share_of_atoms": 0.25, "formation_energy_eV_per_atom": -0.498, "structure_is_from": "Alexandria"}], "energy_above_that_mixture_meV_per_atom": 20}, "structure": {"cell": {"a": 3.83, "c": 14.512}, "sites": [["V", "2a", 0, 0, 0], ["Ni", "2b", 0, 0, 0.5], ["Ni", "4e", 0, 0, 0.2526], ["Pt", "8g", 0, 0.5, 0.1239]], "relaxed_in": "r²SCAN", "before_relaxation": {"source": "a calculated one from the Alexandria database", "space_group": "I4/mmm", "cell": {"a": 3.855, "c": 14.661}, "sites": [["V", "2a", 0, 0, 0], ["Ni", "2b", 0, 0, 0.5], ["Ni", "4e", 0, 0, 0.2521], ["Pt", "8g", 0, 0.5, 0.1235]]}}, "notes_on_the_results": {"notes": ["The magnetic order is undecided, since the lowest states are too close to rank with confidence."]}, "run_times": {"relaxation_and_ground_state": ["The learned potential PET-OMat, first guess at the structure, which DFT may not use (8 atoms): 8 s on 4 vCPUs (AMD EPYC).", "r²SCAN single point (8 atoms, 100 k-points, spin-polarised): 2.5 min on 4 vCPUs (AMD EPYC).", "r²SCAN relaxation, 2 runs (spin-polarised, 5 steps): 12 s (8 atoms, 400 k-points) and 23 s (16 atoms, 200 k-points) on 16 vCPUs (AMD EPYC).", "r²SCAN single point, 12 runs: from 7 s (8 atoms, 400 k-points, light settings) to 44 s (16 atoms, 196 k-points, spin-polarised, light settings) on 4 vCPUs (AMD EPYC), summing to 4.6 min.", "r²SCAN single point, 4 runs (16 atoms, spin-polarised): from 19 s (200 k-points, light settings) to 32 s (400 k-points) on 16 vCPUs (AMD EPYC), summing to 93 s.", "r²SCAN single point with band energies (8 atoms, 800 k-points, bands at 184 k-points, spin-polarised): 19 s on 16 vCPUs (AMD EPYC).", "r²SCAN single point with density of states (8 atoms, 243 k-points, 1,944-point k-mesh for the density of states, spin-polarised): 13 s on 16 vCPUs (AMD EPYC).", "r²SCAN+SOC single point with density of states (8 atoms, 243 k-points, 1,944-point k-mesh for the density of states): 28 s on 16 vCPUs (AMD EPYC).", "Together these used 79 vCPU-minutes."]}}